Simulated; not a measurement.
{"formula": "HfZn2In", "space_group": "P4/mmm", "property": "Bader charges", "method": {"name": "r²SCAN, with Bader's analysis of the density", "program": "our DFT code", "known_error": "In our tests on over 100 crystals, our DFT code's and VASP's mean charges of an element differed by 0.01 e in the median, and by about 0.3 e at most, in perchlorates, where our DFT code's match a calculation with all the electrons."}, "notes": ["A Bader charge is not an oxidation state: in a salt it's usually smaller, and in an alloy it also counts how the atoms share the space.", "Our own script averages the atoms' charges, and gives any maximum of the density on a bond between two like atoms of a non-metal or metalloid to those atoms.", "Electrons between the atoms, as in an electride, count as an atom's unless the density has a maximum there.", "The values leave out spin–orbit coupling."], "values": {"mean_charges_e": {"Hf": 1.29, "Zn": -0.44, "In": -0.41}, "mean_basin_volumes_Å3": {"Hf": 15.7, "Zn": 17.0, "In": 21.1}}, "structure": {"cell": {"a": 4.177, "c": 4.063}, "sites": [["Hf", "1a", 0, 0, 0], ["Zn", "2e", 0, 0.5, 0.5], ["In", "1c", 0.5, 0.5, 0]], "relaxed_in": "r²SCAN", "starting_structure": "a calculated one, made by putting other elements into a structure from the Materials Project or the Crystallography Open Database and relaxing it with the learned potential PET-OMat"}, "ground_state": {"method": "r²SCAN", "program": "our DFT code", "energy_above_hull_meV_per_atom": 0, "magnetic_order": "none"}, "run_times": {"this_property": ["Our DFT code, r²SCAN single point with Bader charges (4 atoms, 2,816 k-points): 22 s on 4 vCPUs (AMD EPYC)."]}}